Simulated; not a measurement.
{"material": "amorphous Al₀.₉Si₀.₁O₀.₃₄N₀.₈ on GaN", "family": "amorphous insulators on GaN and silicon carbide", "design": {"channel": "GaN", "host": "Al", "guest": "Si", "share": 0.1, "nitrogen": 0.7}, "what": "one periodic stack of amorphous Al₀.₉Si₀.₁O₀.₃₄N₀.₈ and GaN(0001), with two interfaces", "formula": "Al63Ga120H18N181O26Si7", "method": "Quenched from the melt with the learned potential PET-MAD, and partly relaxed in r²SCAN with the channel's inner planes held. The barriers use this stack's line-up, HSE06 edges for the channel, and dielectric-dependent PBE0 edges for the vibrating glass. The channel is two mirrored halves, whose backs are capped with hydrogen and face each other across a gap.", "check_against_measurements": {"summary": "Barriers for holes were compared with 18 photoemission values from three groups, mostly of simple oxides on GaN. A change of insulator within one group's values was 0.63 eV off, against 1.03 eV for predicting no change, but among the metal oxides alone it was hardly better than predicting no change. Barriers for electrons failed the same check (1.6 eV off, no better than no change), and oxynitrides, the interface's own dipole and the other properties are unchecked.", "properties": {"barrier for holes": {"bar": "missed, with an error in a change of 0.63 eV, where 0.5 was allowed and predicting no change gives 1.03", "least_change_taken_as_resolved": "0.65 eV"}}, "failed": {"barrier for electrons": "an error in a change of 1.63 eV, against a bar of 0.50 and 1.60 for predicting no change"}}, "known_limit": "Against 12 measured cases on GaN and SiC, ten of this method's conduction edges were within about 0.8 eV, as often high as low. MgO's was about 3 eV too low, and that of an oxide of Al and Ti 1.5 eV too high. So a change in the barrier for electrons between insulators was no better than predicting none.", "caveats": ["By our own rule, a cell is partly crystallised if its cations' strongest Bragg peak is over half a perfect crystal's. Glassy ones have 0.15 to 0.4 of it, and some lie between.", "The hybrid's gaps of these glasses can miss those of real films by about 2 eV either way. Silica's is 9.9 eV against a measured 8.9 (Afanas'ev and Stesmans, 2000), and MgO's barriers on GaN are 2.3 eV for holes and 0.1 for electrons, against a measured 1.2 and 2.8 (Supardan and colleagues, 2019)."], "quench_ps": 13.8, "partly_crystallised": false, "strongest_bragg_peak_of_the_cations": 0.363, "barriers_ev": {"electrons": 1.843, "holes": -0.477}, "r2scan_gap_at_one_k_point_ev": 0.615, "largest_force_left_ev_angstrom": 0.057, "structure_from_learned_potential": {"lattice_angstrom": [[9.567, 5.524, 0.0], [-9.567, 5.524, 0.0], [0.0, 0.0, 48.168]], "sites_fractional": [["Ga", 0.9996, 0.4957, 0.5818], ["Ga", 0.1674, 0.8359, 0.5805], ["Ga", 0.005, 0.0014, 0.5841], ["Ga", 0.1678, 0.332, 0.5834], ["Ga", 0.3355, 0.6755, 0.5824], ["Ga", 0.3375, 0.1784, 0.583], ["Ga", 0.5032, 0.5076, 0.5843], ["Ga", 0.6689, 0.8349, 0.5835], ["Ga", 0.5044, 0.0058, 0.5811], ["Ga", 0.6726, 0.3412, 0.579], ["Ga", 0.839, 0.6693, 0.5822], ["Ga", 0.8345, 0.1657, 0.5818], ["N", 0.1653, 0.667, 0.5691], ["N", 0.3344, 0.0057, 0.5699], ["N", 0.1692, 0.1701, 0.5689], ["N", 0.3321, 0.5033, 0.5707], ["N", 0.5034, 0.838, 0.5686], ["N", 0.5047, 0.3422, 0.5687], ["N", 0.6715, 0.6702, 0.5693], ["N", 0.837, 0.0007, 0.5699], ["N", 0.6718, 0.1717, 0.5683], ["N", 0.8399, 0.5047, 0.5681], ["N", 0.0022, 0.8346, 0.5685], ["N", 0.0019, 0.3312, 0.5694], ["Ga", 0.1667, 0.6664, 0.5283], ["Ga", 0.3334, 0.0012, 0.5286], ["Ga", 0.1666, 0.1668, 0.5288], ["Ga", 0.3332, 0.4999, 0.5293], ["Ga", 0.5009, 0.8336, 0.5284], ["Ga", 0.4999, 0.3348, 0.5284], ["Ga", 0.667, 0.667, 0.5289], ["Ga", 0.8338, 0.9994, 0.529], ["Ga", 0.6676, 0.1669, 0.5279], ["Ga", 0.8346, 0.5015, 0.5278], ["Ga", 0.9999, 0.8337, 0.5283], ["Ga", 0.0006, 0.3327, 0.5285], ["N", 0.0, 0.5, 0.5153], ["N", 0.1667, 0.8333, 0.5153], ["N", 0.0, 0.0, 0.5153], ["N", 0.1667, 0.3333, 0.5153], ["N", 0.3333, 0.6667, 0.5153], ["N", 0.3333, 0.1667, 0.5153], ["N", 0.5, 0.5, 0.5153], ["N", 0.6667, 0.8333, 0.5153], ["N", 0.5, 0.0, 0.5153], ["N", 0.6667, 0.3333, 0.5153], ["N", 0.8333, 0.6667, 0.5153], ["N", 0.8333, 0.1667, 0.5153], ["Ga", 0.0, 0.5, 0.4747], ["Ga", 0.1667, 0.8333, 0.4747], ["Ga", 0.0, 0.0, 0.4747], ["Ga", 0.1667, 0.3333, 0.4747], ["Ga", 0.3333, 0.6667, 0.4747], ["Ga", 0.3333, 0.1667, 0.4747], ["Ga", 0.5, 0.5, 0.4747], ["Ga", 0.6667, 0.8333, 0.4747], ["Ga", 0.5, 0.0, 0.4747], ["Ga", 0.6667, 0.3333, 0.4747], ["Ga", 0.8333, 0.6667, 0.4747], ["Ga", 0.8333, 0.1667, 0.4747], ["N", 0.1667, 0.6667, 0.4614], ["N", 0.3333, 1.0, 0.4614], ["N", 0.1667, 0.1667, 0.4614], ["N", 0.3333, 0.5, 0.4614], ["N", 0.5, 0.8333, 0.4614], ["N", 0.5, 0.3333, 0.4614], ["N", 0.6667, 0.6667, 0.4614], ["N", 0.8333, 1.0, 0.4614], ["N", 0.6667, 0.1667, 0.4614], ["N", 0.8333, 0.5, 0.4614], ["N", 0.0, 0.8333, 0.4614], ["N", 1.0, 0.3333, 0.4614], ["Ga", 0.1667, 0.6667, 0.4207], ["Ga", 0.3333, 1.0, 0.4207], ["Ga", 0.1667, 0.1667, 0.4207], ["Ga", 0.3333, 0.5, 0.4207], ["Ga", 0.5, 0.8333, 0.4207], ["Ga", 0.5, 0.3333, 0.4207], ["Ga", 0.6667, 0.6667, 0.4207], ["Ga", 0.8333, 1.0, 0.4207], ["Ga", 0.6667, 0.1667, 0.4207], ["Ga", 0.8333, 0.5, 0.4207], ["Ga", 0.0, 0.8333, 0.4207], ["Ga", 1.0, 0.3333, 0.4207], ["N", 0.0, 0.5, 0.4075], ["N", 0.1667, 0.8333, 0.4075], ["N", 0.0, 0.0, 0.4075], ["N", 0.1667, 0.3333, 0.4075], ["N", 0.3333, 0.6667, 0.4075], ["N", 0.3333, 0.1667, 0.4075], ["N", 0.5, 0.5, 0.4075], ["N", 0.6667, 0.8333, 0.4075], ["N", 0.5, 0.0, 0.4075], ["N", 0.6667, 0.3333, 0.4075], ["N", 0.8333, 0.6667, 0.4075], ["N", 0.8333, 0.1667, 0.4075], ["Ga", 0.0, 0.5, 0.3668], ["Ga", 0.1667, 0.8333, 0.3668], ["Ga", 0.0, 0.0, 0.3668], ["Ga", 0.1667, 0.3333, 0.3668], ["Ga", 0.3333, 0.6667, 0.3668], ["Ga", 0.3333, 0.1667, 0.3668], ["Ga", 0.5, 0.5, 0.3668], ["Ga", 0.6667, 0.8333, 0.3668], ["Ga", 0.5, 0.0, 0.3668], ["Ga", 0.6667, 0.3333, 0.3668], ["Ga", 0.8333, 0.6667, 0.3668], ["Ga", 0.8333, 0.1667, 0.3668], ["N", 0.1667, 0.6667, 0.3535], ["N", 0.3333, 1.0, 0.3535], ["N", 0.1667, 0.1667, 0.3535], ["N", 0.3333, 0.5, 0.3535], ["N", 0.5, 0.8333, 0.3535], ["N", 0.5, 0.3333, 0.3535], ["N", 0.6667, 0.6667, 0.3535], ["N", 0.8333, 1.0, 0.3535], ["N", 0.6667, 0.1667, 0.3535], ["N", 0.8333, 0.5, 0.3535], ["N", 0.0, 0.8333, 0.3535], ["N", 1.0, 0.3333, 0.3535], ["H", 0.3333, 1.0, 0.3324], ["H", 0.1667, 0.1667, 0.3324], ["H", 0.3333, 0.5, 0.3324], ["H", 0.5, 0.8333, 0.3324], ["H", 0.6667, 0.6667, 0.3324], ["H", 0.6667, 0.1667, 0.3324], ["H", 0.8333, 0.5, 0.3324], ["H", 0.0, 0.8333, 0.3324], ["H", 1.0, 0.3333, 0.3324], ["Ga", 0.0046, 0.5098, 0.0004], ["Ga", 0.1745, 0.8463, 0.9986], ["Ga", 0.0032, 0.0042, 0.0015], ["Ga", 0.1743, 0.341, 0.0017], ["Ga", 0.3393, 0.6751, 0.0015], ["Ga", 0.3387, 0.1708, 0.998], ["Ga", 0.5067, 0.5063, 0.9994], ["Ga", 0.6684, 0.8366, 0.9996], ["Ga", 0.4994, 0.0053, 0.9977], ["Ga", 0.669, 0.3397, 0.9996], ["Ga", 0.8385, 0.6727, 0.9982], ["Ga", 0.837, 0.1714, 0.0026], ["N", 0.1726, 0.6762, 0.0126], ["N", 0.3371, 0.0065, 0.0138], ["N", 0.1713, 0.1723, 0.0125], ["N", 0.3403, 0.5082, 0.0134], ["N", 0.5046, 0.8403, 0.0131], ["N", 0.5029, 0.339, 0.0132], ["N", 0.6722, 0.6722, 0.0129], ["N", 0.8348, 0.0027, 0.0139], ["N", 0.6682, 0.1715, 0.012], ["N", 0.836, 0.5054, 0.0131], ["N", 0.0042, 0.8371, 0.0131], ["N", 0.0055, 0.3413, 0.0135], ["Ga", 0.1676, 0.6687, 0.0538], ["Ga", 0.3338, 0.0007, 0.0537], ["Ga", 0.1682, 0.167, 0.0538], ["Ga", 0.335, 0.5014, 0.0543], ["Ga", 0.5012, 0.835, 0.0538], ["Ga", 0.5, 0.3335, 0.0536], ["Ga", 0.6678, 0.6672, 0.0536], ["Ga", 0.8332, 0.9994, 0.0544], ["Ga", 0.6657, 0.1671, 0.0535], ["Ga", 0.8331, 0.5009, 0.0537], ["Ga", 0.0007, 0.8329, 0.0537], ["Ga", 0.001, 0.3348, 0.0543], ["N", 0.0, 0.5, 0.0672], ["N", 0.1667, 0.8333, 0.0672], ["N", 0.0, 0.0, 0.0672], ["N", 0.1667, 0.3333, 0.0672], ["N", 0.3333, 0.6667, 0.0672], ["N", 0.3333, 0.1667, 0.0672], ["N", 0.5, 0.5, 0.0672], ["N", 0.6667, 0.8333, 0.0672], ["N", 0.5, 0.0, 0.0672], ["N", 0.6667, 0.3333, 0.0672], ["N", 0.8333, 0.6667, 0.0672], ["N", 0.8333, 0.1667, 0.0672], ["Ga", 0.0, 0.5, 0.1078], ["Ga", 0.1667, 0.8333, 0.1078], ["Ga", 0.0, 0.0, 0.1078], ["Ga", 0.1667, 0.3333, 0.1078], ["Ga", 0.3333, 0.6667, 0.1078], ["Ga", 0.3333, 0.1667, 0.1078], ["Ga", 0.5, 0.5, 0.1078], ["Ga", 0.6667, 0.8333, 0.1078], ["Ga", 0.5, 0.0, 0.1078], ["Ga", 0.6667, 0.3333, 0.1078], ["Ga", 0.8333, 0.6667, 0.1078], ["Ga", 0.8333, 0.1667, 0.1078], ["N", 0.1667, 0.6667, 0.1211], ["N", 0.3333, 1.0, 0.1211], ["N", 0.1667, 0.1667, 0.1211], ["N", 0.3333, 0.5, 0.1211], ["N", 0.5, 0.8333, 0.1211], ["N", 0.5, 0.3333, 0.1211], ["N", 0.6667, 0.6667, 0.1211], ["N", 0.8333, 1.0, 0.1211], ["N", 0.6667, 0.1667, 0.1211], ["N", 0.8333, 0.5, 0.1211], ["N", 0.0, 0.8333, 0.1211], ["N", 1.0, 0.3333, 0.1211], ["Ga", 0.1667, 0.6667, 0.1618], ["Ga", 0.3333, 1.0, 0.1618], ["Ga", 0.1667, 0.1667, 0.1618], ["Ga", 0.3333, 0.5, 0.1618], ["Ga", 0.5, 0.8333, 0.1618], ["Ga", 0.5, 0.3333, 0.1618], ["Ga", 0.6667, 0.6667, 0.1618], ["Ga", 0.8333, 1.0, 0.1618], ["Ga", 0.6667, 0.1667, 0.1618], ["Ga", 0.8333, 0.5, 0.1618], ["Ga", 0.0, 0.8333, 0.1618], ["Ga", 1.0, 0.3333, 0.1618], ["N", 0.0, 0.5, 0.175], ["N", 0.1667, 0.8333, 0.175], ["N", 0.0, 0.0, 0.175], ["N", 0.1667, 0.3333, 0.175], ["N", 0.3333, 0.6667, 0.175], ["N", 0.3333, 0.1667, 0.175], ["N", 0.5, 0.5, 0.175], ["N", 0.6667, 0.8333, 0.175], ["N", 0.5, 0.0, 0.175], ["N", 0.6667, 0.3333, 0.175], ["N", 0.8333, 0.6667, 0.175], ["N", 0.8333, 0.1667, 0.175], ["Ga", 0.0, 0.5, 0.2157], ["Ga", 0.1667, 0.8333, 0.2157], ["Ga", 0.0, 0.0, 0.2157], ["Ga", 0.1667, 0.3333, 0.2157], ["Ga", 0.3333, 0.6667, 0.2157], ["Ga", 0.3333, 0.1667, 0.2157], ["Ga", 0.5, 0.5, 0.2157], ["Ga", 0.6667, 0.8333, 0.2157], ["Ga", 0.5, 0.0, 0.2157], ["Ga", 0.6667, 0.3333, 0.2157], ["Ga", 0.8333, 0.6667, 0.2157], ["Ga", 0.8333, 0.1667, 0.2157], ["N", 0.1667, 0.6667, 0.229], ["N", 0.3333, 1.0, 0.229], ["N", 0.1667, 0.1667, 0.229], ["N", 0.3333, 0.5, 0.229], ["N", 0.5, 0.8333, 0.229], ["N", 0.5, 0.3333, 0.229], ["N", 0.6667, 0.6667, 0.229], ["N", 0.8333, 1.0, 0.229], ["N", 0.6667, 0.1667, 0.229], ["N", 0.8333, 0.5, 0.229], ["N", 0.0, 0.8333, 0.229], ["N", 1.0, 0.3333, 0.229], ["H", 0.3333, 1.0, 0.2501], ["H", 0.1667, 0.1667, 0.2501], ["H", 0.3333, 0.5, 0.2501], ["H", 0.5, 0.8333, 0.2501], ["H", 0.6667, 0.6667, 0.2501], ["H", 0.6667, 0.1667, 0.2501], ["H", 0.8333, 0.5, 0.2501], ["H", 0.0, 0.8333, 0.2501], ["H", 1.0, 0.3333, 0.2501], ["N", 0.3745, 0.0507, 0.9094], ["Al", 0.1494, 0.6281, 0.6344], ["Si", 0.5041, 0.5112, 0.8944], ["O", 0.3106, 0.6027, 0.7314], ["Al", 0.8442, 0.578, 0.7784], ["Al", 0.0128, 0.3463, 0.9524], ["N", 0.3902, 0.4159, 0.6773], ["N", 0.0817, 0.6681, 0.7193], ["N", 0.0517, 0.4542, 0.8741], ["Al", 0.8373, 0.4931, 0.6353], ["N", 0.489, 0.0256, 0.8483], ["Al", 0.1749, 0.687, 0.9461], ["N", 0.0157, 0.8261, 0.6748], ["N", 0.5196, 0.5819, 0.7223], ["N", 0.1812, 0.5993, 0.7776], ["Al", 0.6754, 0.0022, 0.6351], ["N", 0.2533, 0.9801, 0.7859], ["Al", 0.33, 0.1747, 0.8915], ["Al", 0.9882, 0.3058, 0.6368], ["Al", 0.3453, 0.5127, 0.9469], ["N", 0.5166, 0.0279, 0.6209], ["Al", 0.8854, 0.3234, 0.8946], ["N", 0.015, 0.1292, 0.8336], ["N", 0.3657, 0.1706, 0.9595], ["Al", 0.8541, 0.752, 0.8864], ["O", 0.5133, 0.1385, 0.7564], ["Al", 0.5096, 0.0244, 0.8912], ["O", 0.8786, 0.1759, 0.9643], ["O", 0.7475, 0.9165, 0.8062], ["N", 0.6554, 0.8292, 0.6235], ["Al", 0.8423, 0.5076, 0.9461], ["Al", 0.0032, 0.4927, 0.6929], ["Al", 0.6735, 0.1806, 0.8501], ["O", 0.6331, 0.9945, 0.6698], ["N", 0.4988, 0.2937, 0.8044], ["N", 0.9918, 0.868, 0.8195], ["Al", 0.8843, 0.9447, 0.8313], ["Al", 0.4628, 0.3834, 0.6463], ["N", 0.4901, 0.4889, 0.8594], ["N", 0.8063, 0.3857, 0.7748], ["N", 0.1792, 0.858, 0.9576], ["O", 0.3435, 0.6763, 0.9584], ["O", 0.999, 0.3244, 0.6733], ["Al", 0.171, 0.5673, 0.8456], ["Al", 0.3172, 0.0511, 0.7472], ["Al", 0.169, 0.793, 0.69], ["N", 0.5072, 0.3579, 0.9064], ["O", 0.9684, 0.055, 0.6988], ["N", 0.8532, 0.6662, 0.6228], ["Al", 0.8405, 0.0082, 0.95], ["O", 0.8757, 0.5696, 0.8156], ["Al", 0.6809, 0.6521, 0.7435], ["O", 0.1661, 0.8086, 0.6239], ["N", 0.6592, 0.6687, 0.9057], ["N", 0.505, 0.5098, 0.9589], ["O", 0.1354, 0.6336, 0.6701], ["N", 0.6694, 0.8414, 0.9588], ["N", 0.8359, 0.259, 0.83], ["Al", 0.3333, 0.4547, 0.7346], ["Al", 0.5043, 0.3479, 0.8422], ["N", 0.7829, 0.1101, 0.752], ["O", 0.6308, 0.1855, 0.7068], ["Al", 0.8371, 0.6618, 0.6875], ["O", 0.133, 0.2887, 0.6235], ["Al", 0.0079, 0.8505, 0.9452], ["Al", 0.1405, 0.5688, 0.7412], ["N", 0.309, 0.3798, 0.7707], ["Al", 0.0215, 0.5964, 0.8915], ["N", 0.5215, 0.8607, 0.9052], ["N", 0.3309, 0.7056, 0.6223], ["N", 0.5034, 0.8985, 0.7208], ["O", 0.8299, 0.1587, 0.6226], ["Al", 0.3735, 0.1042, 0.818], ["Si", 0.516, 0.5855, 0.6868], ["O", 0.9785, 0.9822, 0.9628], ["Al", 0.2354, 0.7699, 0.7923], ["N", 0.3345, 0.1797, 0.8503], ["O", 0.0053, 0.3065, 0.9174], ["Al", 0.6754, 0.6746, 0.9455], ["Al", 0.6991, 0.6835, 0.6352], ["Al", 0.6893, 0.3308, 0.6855], ["N", 0.999, 0.3893, 0.7253], ["Al", 0.9784, 0.0214, 0.8934], ["N", 0.1873, 0.28, 0.7228], ["Al", 0.178, 0.1992, 0.8498], ["N", 0.347, 0.5146, 0.9077], ["N", 0.3634, 0.6843, 0.8574], ["Al", 0.0063, 0.7251, 0.8338], ["Si", 0.3516, 0.02, 0.9448], ["O", 0.1922, 0.1147, 0.6733], ["N", 0.6477, 0.7948, 0.759], ["N", 0.9907, 0.4727, 0.6223], ["O", 0.4312, 0.8326, 0.8014], ["Al", 0.4002, 0.5578, 0.8396], ["Si", 0.0599, 0.9159, 0.7871], ["Al", 0.8969, 0.2971, 0.7579], ["Al", 0.4966, 0.74, 0.7341], ["N", 0.6513, 0.51, 0.7686], ["N", 0.4735, 0.981, 0.959], ["N", 0.6947, 0.1902, 0.8894], ["Si", 0.4964, 0.8708, 0.686], ["Al", 0.8271, 0.3944, 0.813], ["N", 0.0415, 0.9923, 0.6214], ["N", 0.0125, 0.0268, 0.7704], ["Si", 0.0128, 0.7633, 0.7349], ["Al", 0.1788, 0.1524, 0.6357], ["Al", 0.4843, 0.4525, 0.7879], ["Al", 0.1559, 0.3724, 0.8948], ["O", 0.6752, 0.3727, 0.9601], ["Al", 0.0054, 0.2721, 0.8195], ["N", 0.5158, 0.5412, 0.6234], ["Al", 0.6198, 0.0738, 0.7362], ["O", 0.8315, 0.0117, 0.9138], ["N", 0.8454, 0.4666, 0.9087], ["O", 0.9447, 0.6743, 0.8688], ["N", 0.823, 0.8857, 0.8676], ["N", 0.3636, 0.2159, 0.6224], ["N", 0.1911, 0.684, 0.9094], ["N", 0.4702, 0.7096, 0.6751], ["N", 0.8421, 0.6749, 0.9574], ["O", 0.3762, 0.1645, 0.7155], ["N", 0.8437, 0.4888, 0.6756], ["N", 0.5307, 0.2597, 0.6656], ["Al", 0.0201, 0.243, 0.7053], ["Al", 0.3846, 0.8397, 0.8376], ["Al", 0.1297, 0.2195, 0.7623], ["Al", 0.2993, 0.2557, 0.6975], ["N", 0.9906, 0.8771, 0.9094], ["O", 0.0301, 0.2925, 0.7806], ["Al", 0.4547, 0.107, 0.6897], ["N", 0.1428, 0.9347, 0.7222], ["Al", 0.5228, 0.1951, 0.6307], ["N", 0.8441, 0.6993, 0.7244], ["Al", 0.8127, 0.9752, 0.7687], ["Al", 0.6891, 0.8599, 0.8948], ["Al", 0.3547, 0.8831, 0.6359], ["Al", 0.5049, 0.3407, 0.9463], ["Al", 0.4718, 0.6833, 0.6368], ["O", 0.654, 0.3451, 0.8544], ["Si", 0.0638, 0.9822, 0.6942], ["Al", 0.5726, 0.7851, 0.7948], ["N", 0.0085, 0.5122, 0.9602], ["O", 0.1837, 0.3807, 0.9624], ["N", 0.1976, 0.4307, 0.8276], ["Al", 0.6677, 0.3502, 0.8924], ["N", 0.1795, 0.7351, 0.8302], ["N", 0.0057, 0.7519, 0.7704], ["N", 0.1585, 0.1996, 0.8889], ["Al", 0.5155, 0.8561, 0.9446], ["Al", 0.2612, 0.4982, 0.7914], ["N", 0.3593, 0.915, 0.675], ["Al", 0.3507, 0.6924, 0.8953], ["O", 0.6818, 0.3505, 0.6186], ["Al", 0.6113, 0.3144, 0.7725], ["Al", 0.0147, 0.8321, 0.636], ["N", 0.6746, 0.63, 0.6714], ["N", 0.4655, 0.5976, 0.804]]}, "structure_after_r2scan": {"lattice_angstrom": [[9.567, 5.524, 0.0], [-9.567, 5.524, 0.0], [0.0, 0.0, 48.168]], "sites_fractional": [["Ga", 0.9953, 0.4899, 0.5822], ["Ga", 0.1628, 0.83, 0.5811], ["Ga", 0.0009, 0.9949, 0.5842], ["Ga", 0.1628, 0.3254, 0.5836], ["Ga", 0.3309, 0.6697, 0.5828], ["Ga", 0.3333, 0.1724, 0.5832], ["Ga", 0.4985, 0.5013, 0.5845], ["Ga", 0.6642, 0.8281, 0.5839], ["Ga", 0.5, 0.9995, 0.5814], ["Ga", 0.6684, 0.3353, 0.5794], ["Ga", 0.8341, 0.6629, 0.5825], ["Ga", 0.8298, 0.1597, 0.5822], ["N", 0.1612, 0.6619, 0.5692], ["N", 0.3301, 0.9997, 0.5699], ["N", 0.1655, 0.1648, 0.5689], ["N", 0.3277, 0.4978, 0.5708], ["N", 0.4994, 0.8323, 0.5687], ["N", 0.501, 0.3366, 0.5688], ["N", 0.6673, 0.6645, 0.5693], ["N", 0.8326, 0.9952, 0.57], ["N", 0.6677, 0.1662, 0.5685], ["N", 0.8358, 0.4989, 0.5682], ["N", 0.9981, 0.8284, 0.5685], ["N", 0.9975, 0.3255, 0.5695], ["Ga", 0.1661, 0.666, 0.5285], ["Ga", 0.3327, 0.0005, 0.5288], ["Ga", 0.1664, 0.1664, 0.5288], ["Ga", 0.3325, 0.4993, 0.5295], ["Ga", 0.5004, 0.833, 0.5286], ["Ga", 0.4995, 0.3343, 0.5286], ["Ga", 0.6667, 0.6665, 0.5291], ["Ga", 0.8333, 0.9987, 0.5293], ["Ga", 0.6672, 0.1664, 0.5281], ["Ga", 0.8342, 0.5009, 0.528], ["Ga", 0.9994, 0.8329, 0.5284], ["Ga", 0.0001, 0.332, 0.5287], ["N", 0.0, 0.5, 0.5153], ["N", 0.1667, 0.8333, 0.5153], ["N", 0.0, 0.0, 0.5153], ["N", 0.1667, 0.3333, 0.5153], ["N", 0.3333, 0.6667, 0.5153], ["N", 0.3333, 0.1667, 0.5153], ["N", 0.5, 0.5, 0.5153], ["N", 0.6667, 0.8333, 0.5153], ["N", 0.5, 0.0, 0.5153], ["N", 0.6667, 0.3333, 0.5153], ["N", 0.8333, 0.6667, 0.5153], ["N", 0.8333, 0.1667, 0.5153], ["Ga", 0.0, 0.5, 0.4747], ["Ga", 0.1667, 0.8333, 0.4747], ["Ga", 0.0, 0.0, 0.4747], ["Ga", 0.1667, 0.3333, 0.4747], ["Ga", 0.3333, 0.6667, 0.4747], ["Ga", 0.3333, 0.1667, 0.4747], ["Ga", 0.5, 0.5, 0.4747], ["Ga", 0.6667, 0.8333, 0.4747], ["Ga", 0.5, 0.0, 0.4747], ["Ga", 0.6667, 0.3333, 0.4747], ["Ga", 0.8333, 0.6667, 0.4747], ["Ga", 0.8333, 0.1667, 0.4747], ["N", 0.1667, 0.6667, 0.4614], ["N", 0.3333, 1.0, 0.4614], ["N", 0.1667, 0.1667, 0.4614], ["N", 0.3333, 0.5, 0.4614], ["N", 0.5, 0.8333, 0.4614], ["N", 0.5, 0.3333, 0.4614], ["N", 0.6667, 0.6667, 0.4614], ["N", 0.8333, 1.0, 0.4614], ["N", 0.6667, 0.1667, 0.4614], ["N", 0.8333, 0.5, 0.4614], ["N", 0.0, 0.8333, 0.4614], ["N", 1.0, 0.3333, 0.4614], ["Ga", 0.1667, 0.6667, 0.4207], ["Ga", 0.3333, 1.0, 0.4207], ["Ga", 0.1667, 0.1667, 0.4207], ["Ga", 0.3333, 0.5, 0.4207], ["Ga", 0.5, 0.8333, 0.4207], ["Ga", 0.5, 0.3333, 0.4207], ["Ga", 0.6667, 0.6667, 0.4207], ["Ga", 0.8333, 1.0, 0.4207], ["Ga", 0.6667, 0.1667, 0.4207], ["Ga", 0.8333, 0.5, 0.4207], ["Ga", 0.0, 0.8333, 0.4207], ["Ga", 1.0, 0.3333, 0.4207], ["N", 0.0, 0.5, 0.4075], ["N", 0.1667, 0.8333, 0.4075], ["N", 0.0, 0.0, 0.4075], ["N", 0.1667, 0.3333, 0.4075], ["N", 0.3333, 0.6667, 0.4075], ["N", 0.3333, 0.1667, 0.4075], ["N", 0.5, 0.5, 0.4075], ["N", 0.6667, 0.8333, 0.4075], ["N", 0.5, 0.0, 0.4075], ["N", 0.6667, 0.3333, 0.4075], ["N", 0.8333, 0.6667, 0.4075], ["N", 0.8333, 0.1667, 0.4075], ["Ga", 0.0, 0.5, 0.3668], ["Ga", 0.1667, 0.8333, 0.3668], ["Ga", 0.0, 0.0, 0.3668], ["Ga", 0.1667, 0.3333, 0.3668], ["Ga", 0.3333, 0.6667, 0.3668], ["Ga", 0.3333, 0.1667, 0.3668], ["Ga", 0.5, 0.5, 0.3668], ["Ga", 0.6667, 0.8333, 0.3668], ["Ga", 0.5, 0.0, 0.3668], ["Ga", 0.6667, 0.3333, 0.3668], ["Ga", 0.8333, 0.6667, 0.3668], ["Ga", 0.8333, 0.1667, 0.3668], ["N", 0.1667, 0.6667, 0.3535], ["N", 0.3333, 1.0, 0.3535], ["N", 0.1667, 0.1667, 0.3535], ["N", 0.3333, 0.5, 0.3535], ["N", 0.5, 0.8333, 0.3535], ["N", 0.5, 0.3333, 0.3535], ["N", 0.6667, 0.6667, 0.3535], ["N", 0.8333, 1.0, 0.3535], ["N", 0.6667, 0.1667, 0.3535], ["N", 0.8333, 0.5, 0.3535], ["N", 0.0, 0.8333, 0.3535], ["N", 1.0, 0.3333, 0.3535], ["H", 0.3333, 1.0, 0.3324], ["H", 0.1667, 0.1667, 0.3324], ["H", 0.3333, 0.5, 0.3324], ["H", 0.5, 0.8333, 0.3324], ["H", 0.6667, 0.6667, 0.3324], ["H", 0.6667, 0.1667, 0.3324], ["H", 0.8333, 0.5, 0.3324], ["H", 0.0, 0.8333, 0.3324], ["H", 1.0, 0.3333, 0.3324], ["Ga", 0.0016, 0.5064, 0.0007], ["Ga", 0.1715, 0.8429, 0.9985], ["Ga", 0.0002, 0.0008, 0.0011], ["Ga", 0.1717, 0.3378, 0.002], ["Ga", 0.337, 0.6715, 0.0013], ["Ga", 0.3362, 0.1668, 0.9982], ["Ga", 0.5038, 0.5021, 0.9995], ["Ga", 0.6667, 0.8334, 0.9996], ["Ga", 0.4957, 0.001, 0.9976], ["Ga", 0.6661, 0.3365, 0.9997], ["Ga", 0.8361, 0.6693, 0.9982], ["Ga", 0.8339, 0.1669, 0.0027], ["N", 0.1706, 0.6731, 0.0128], ["N", 0.3344, 0.0028, 0.014], ["N", 0.1686, 0.1689, 0.0126], ["N", 0.3381, 0.5052, 0.0137], ["N", 0.5025, 0.837, 0.0132], ["N", 0.5005, 0.3354, 0.0134], ["N", 0.6698, 0.6687, 0.013], ["N", 0.8327, 0.9994, 0.0142], ["N", 0.6657, 0.1684, 0.0121], ["N", 0.8334, 0.5023, 0.0134], ["N", 0.0018, 0.8344, 0.0132], ["N", 0.0027, 0.3376, 0.0138], ["Ga", 0.1674, 0.6684, 0.0537], ["Ga", 0.3334, 0.0002, 0.0536], ["Ga", 0.1676, 0.1665, 0.0536], ["Ga", 0.3349, 0.5012, 0.0542], ["Ga", 0.5009, 0.8347, 0.0536], ["Ga", 0.4997, 0.3333, 0.0536], ["Ga", 0.6675, 0.6669, 0.0534], ["Ga", 0.8329, 0.999, 0.0543], ["Ga", 0.6651, 0.1666, 0.0534], ["Ga", 0.8328, 0.5005, 0.0537], ["Ga", 0.0002, 0.8326, 0.0535], ["Ga", 0.0005, 0.3344, 0.0543], ["N", 0.0, 0.5, 0.0672], ["N", 0.1667, 0.8333, 0.0672], ["N", 0.0, 0.0, 0.0672], ["N", 0.1667, 0.3333, 0.0672], ["N", 0.3333, 0.6667, 0.0672], ["N", 0.3333, 0.1667, 0.0672], ["N", 0.5, 0.5, 0.0672], ["N", 0.6667, 0.8333, 0.0672], ["N", 0.5, 0.0, 0.0672], ["N", 0.6667, 0.3333, 0.0672], ["N", 0.8333, 0.6667, 0.0672], ["N", 0.8333, 0.1667, 0.0672], ["Ga", 0.0, 0.5, 0.1078], ["Ga", 0.1667, 0.8333, 0.1078], ["Ga", 0.0, 0.0, 0.1078], ["Ga", 0.1667, 0.3333, 0.1078], ["Ga", 0.3333, 0.6667, 0.1078], ["Ga", 0.3333, 0.1667, 0.1078], ["Ga", 0.5, 0.5, 0.1078], ["Ga", 0.6667, 0.8333, 0.1078], ["Ga", 0.5, 0.0, 0.1078], ["Ga", 0.6667, 0.3333, 0.1078], ["Ga", 0.8333, 0.6667, 0.1078], ["Ga", 0.8333, 0.1667, 0.1078], ["N", 0.1667, 0.6667, 0.1211], ["N", 0.3333, 1.0, 0.1211], ["N", 0.1667, 0.1667, 0.1211], ["N", 0.3333, 0.5, 0.1211], ["N", 0.5, 0.8333, 0.1211], ["N", 0.5, 0.3333, 0.1211], ["N", 0.6667, 0.6667, 0.1211], ["N", 0.8333, 1.0, 0.1211], ["N", 0.6667, 0.1667, 0.1211], ["N", 0.8333, 0.5, 0.1211], ["N", 0.0, 0.8333, 0.1211], ["N", 1.0, 0.3333, 0.1211], ["Ga", 0.1667, 0.6667, 0.1618], ["Ga", 0.3333, 1.0, 0.1618], ["Ga", 0.1667, 0.1667, 0.1618], ["Ga", 0.3333, 0.5, 0.1618], ["Ga", 0.5, 0.8333, 0.1618], ["Ga", 0.5, 0.3333, 0.1618], ["Ga", 0.6667, 0.6667, 0.1618], ["Ga", 0.8333, 1.0, 0.1618], ["Ga", 0.6667, 0.1667, 0.1618], ["Ga", 0.8333, 0.5, 0.1618], ["Ga", 0.0, 0.8333, 0.1618], ["Ga", 1.0, 0.3333, 0.1618], ["N", 0.0, 0.5, 0.175], ["N", 0.1667, 0.8333, 0.175], ["N", 0.0, 0.0, 0.175], ["N", 0.1667, 0.3333, 0.175], ["N", 0.3333, 0.6667, 0.175], ["N", 0.3333, 0.1667, 0.175], ["N", 0.5, 0.5, 0.175], ["N", 0.6667, 0.8333, 0.175], ["N", 0.5, 0.0, 0.175], ["N", 0.6667, 0.3333, 0.175], ["N", 0.8333, 0.6667, 0.175], ["N", 0.8333, 0.1667, 0.175], ["Ga", 0.0, 0.5, 0.2157], ["Ga", 0.1667, 0.8333, 0.2157], ["Ga", 0.0, 0.0, 0.2157], ["Ga", 0.1667, 0.3333, 0.2157], ["Ga", 0.3333, 0.6667, 0.2157], ["Ga", 0.3333, 0.1667, 0.2157], ["Ga", 0.5, 0.5, 0.2157], ["Ga", 0.6667, 0.8333, 0.2157], ["Ga", 0.5, 0.0, 0.2157], ["Ga", 0.6667, 0.3333, 0.2157], ["Ga", 0.8333, 0.6667, 0.2157], ["Ga", 0.8333, 0.1667, 0.2157], ["N", 0.1667, 0.6667, 0.229], ["N", 0.3333, 1.0, 0.229], ["N", 0.1667, 0.1667, 0.229], ["N", 0.3333, 0.5, 0.229], ["N", 0.5, 0.8333, 0.229], ["N", 0.5, 0.3333, 0.229], ["N", 0.6667, 0.6667, 0.229], ["N", 0.8333, 1.0, 0.229], ["N", 0.6667, 0.1667, 0.229], ["N", 0.8333, 0.5, 0.229], ["N", 0.0, 0.8333, 0.229], ["N", 1.0, 0.3333, 0.229], ["H", 0.3333, 1.0, 0.2501], ["H", 0.1667, 0.1667, 0.2501], ["H", 0.3333, 0.5, 0.2501], ["H", 0.5, 0.8333, 0.2501], ["H", 0.6667, 0.6667, 0.2501], ["H", 0.6667, 0.1667, 0.2501], ["H", 0.8333, 0.5, 0.2501], ["H", 0.0, 0.8333, 0.2501], ["H", 1.0, 0.3333, 0.2501], ["N", 0.3647, 0.0402, 0.9095], ["Al", 0.142, 0.6175, 0.6354], ["Si", 0.4986, 0.4995, 0.8948], ["O", 0.295, 0.5846, 0.7335], ["Al", 0.8337, 0.5611, 0.7798], ["Al", 0.0074, 0.3403, 0.9531], ["N", 0.3757, 0.4011, 0.6766], ["N", 0.0704, 0.6504, 0.7202], ["N", 0.0405, 0.4372, 0.8752], ["Al", 0.8294, 0.4823, 0.6361], ["N", 0.4904, 0.993, 0.8538], ["Al", 0.1673, 0.6802, 0.9462], ["N", 0.0019, 0.8111, 0.6747], ["N", 0.504, 0.5636, 0.7227], ["N", 0.1524, 0.5537, 0.7798], ["Al", 0.6669, 0.9912, 0.6356], ["N", 0.228, 0.0084, 0.7831], ["Al", 0.3139, 0.1585, 0.8903], ["Al", 0.9803, 0.295, 0.6374], ["Al", 0.3401, 0.505, 0.9471], ["N", 0.5095, 0.0176, 0.6211], ["Al", 0.8769, 0.3105, 0.896], ["N", 0.9979, 0.1076, 0.8361], ["N", 0.3611, 0.1639, 0.9599], ["Al", 0.8462, 0.7403, 0.8869], ["O", 0.4954, 0.1259, 0.7562], ["Al", 0.5013, 0.007, 0.8929], ["O", 0.8731, 0.169, 0.9647], ["O", 0.7271, 0.8953, 0.8071], ["N", 0.6476, 0.8186, 0.6238], ["Al", 0.8365, 0.5008, 0.9461], ["Al", 0.9929, 0.481, 0.6942], ["Al", 0.6618, 0.1523, 0.8523], ["O", 0.6215, 0.9792, 0.67], ["N", 0.4905, 0.2897, 0.8043], ["N", 0.9768, 0.8501, 0.8192], ["Al", 0.8682, 0.9242, 0.8316], ["Al", 0.4561, 0.3724, 0.6467], ["N", 0.4879, 0.4778, 0.8599], ["N", 0.7908, 0.3678, 0.7773], ["N", 0.1727, 0.8515, 0.9578], ["O", 0.3393, 0.6687, 0.9594], ["O", 0.9881, 0.3107, 0.6738], ["Al", 0.1591, 0.5422, 0.847], ["Al", 0.3005, 0.0483, 0.7466], ["Al", 0.159, 0.7817, 0.6915], ["N", 0.501, 0.3464, 0.9066], ["O", 0.9554, 0.0394, 0.6988], ["N", 0.8448, 0.6553, 0.623], ["Al", 0.8361, 0.0028, 0.9489], ["O", 0.8593, 0.5526, 0.8171], ["Al", 0.6691, 0.6394, 0.7439], ["O", 0.1579, 0.7978, 0.6238], ["N", 0.6519, 0.6566, 0.9065], ["N", 0.4998, 0.5022, 0.9593], ["O", 0.1246, 0.6224, 0.6708], ["N", 0.6657, 0.8356, 0.9592], ["N", 0.817, 0.2382, 0.8306], ["Al", 0.3179, 0.4359, 0.7363], ["Al", 0.4962, 0.3336, 0.8426], ["N", 0.7622, 0.0933, 0.7534], ["O", 0.617, 0.1707, 0.7073], ["Al", 0.8249, 0.6484, 0.6881], ["O", 0.1237, 0.2775, 0.6232], ["Al", 0.002, 0.8454, 0.9446], ["Al", 0.1229, 0.5454, 0.7427], ["N", 0.2939, 0.353, 0.7716], ["Al", 0.014, 0.5827, 0.8915], ["N", 0.5117, 0.8434, 0.9067], ["N", 0.3232, 0.6958, 0.6226], ["N", 0.4892, 0.8817, 0.7211], ["O", 0.8218, 0.1486, 0.6228], ["Al", 0.3308, 0.1187, 0.8124], ["Si", 0.5009, 0.5689, 0.6873], ["O", 0.9726, 0.9764, 0.9628], ["Al", 0.2148, 0.7185, 0.7952], ["N", 0.3184, 0.1723, 0.8488], ["O", 0.9988, 0.2962, 0.9187], ["Al", 0.6701, 0.6673, 0.9457], ["Al", 0.6898, 0.6709, 0.6358], ["Al", 0.6804, 0.3179, 0.6865], ["N", 0.9812, 0.3696, 0.7263], ["Al", 0.9679, 0.0114, 0.8911], ["N", 0.1721, 0.2632, 0.7233], ["Al", 0.1685, 0.2121, 0.8493], ["N", 0.3407, 0.5026, 0.9083], ["N", 0.3502, 0.6631, 0.858], ["Al", 0.9924, 0.7089, 0.8342], ["Si", 0.3447, 0.013, 0.9447], ["O", 0.1791, 0.0998, 0.6731], ["N", 0.6281, 0.7762, 0.7594], ["N", 0.9838, 0.4628, 0.6226], ["O", 0.4075, 0.8082, 0.8022], ["Al", 0.3941, 0.5428, 0.8404], ["Si", 0.0399, 0.9033, 0.7866], ["Al", 0.88, 0.2783, 0.7601], ["Al", 0.4797, 0.7217, 0.7346], ["N", 0.643, 0.4986, 0.7685], ["N", 0.4658, 0.972, 0.9592], ["N", 0.6871, 0.1796, 0.8915], ["Si", 0.4847, 0.857, 0.6865], ["Al", 0.7931, 0.3721, 0.8168], ["N", 0.0363, 0.982, 0.6213], ["N", 0.9801, 0.0017, 0.7695], ["Si", 0.0019, 0.7473, 0.7356], ["Al", 0.1717, 0.142, 0.6359], ["Al", 0.4754, 0.4412, 0.7876], ["Al", 0.1483, 0.3606, 0.896], ["O", 0.6699, 0.3675, 0.9607], ["Al", 0.9769, 0.2403, 0.8201], ["N", 0.5079, 0.5306, 0.6236], ["Al", 0.6017, 0.0579, 0.7371], ["O", 0.8228, 0.0032, 0.9129], ["N", 0.838, 0.4554, 0.9092], ["O", 0.9363, 0.662, 0.8697], ["N", 0.8081, 0.8664, 0.8679], ["N", 0.3568, 0.2055, 0.6226], ["N", 0.1831, 0.6704, 0.9099], ["N", 0.4581, 0.6957, 0.6754], ["N", 0.8379, 0.6691, 0.9576], ["O", 0.3623, 0.1553, 0.7147], ["N", 0.8337, 0.4766, 0.6762], ["N", 0.5245, 0.2498, 0.6657], ["Al", 0.0047, 0.2273, 0.7062], ["Al", 0.3722, 0.823, 0.8394], ["Al", 0.1095, 0.1925, 0.7629], ["Al", 0.2824, 0.243, 0.6973], ["N", 0.9827, 0.8711, 0.9091], ["O", 0.0145, 0.2679, 0.7822], ["Al", 0.4426, 0.0962, 0.6899], ["N", 0.1325, 0.9176, 0.7214], ["Al", 0.5163, 0.185, 0.631], ["N", 0.8341, 0.6885, 0.7248], ["Al", 0.7892, 0.9561, 0.7692], ["Al", 0.6789, 0.8462, 0.895], ["Al", 0.347, 0.8732, 0.6365], ["Al", 0.499, 0.3322, 0.9461], ["Al", 0.4634, 0.672, 0.6373], ["O", 0.6465, 0.3276, 0.8537], ["Si", 0.0502, 0.9658, 0.6942], ["Al", 0.5535, 0.765, 0.7953], ["N", 0.0026, 0.5063, 0.9608], ["O", 0.1789, 0.3759, 0.9632], ["N", 0.1882, 0.397, 0.8309], ["Al", 0.6601, 0.3368, 0.8924], ["N", 0.1636, 0.7104, 0.8318], ["N", 0.0017, 0.737, 0.7711], ["N", 0.1511, 0.1919, 0.889], ["Al", 0.5084, 0.8458, 0.9453], ["Al", 0.2397, 0.4597, 0.7933], ["N", 0.3486, 0.904, 0.6753], ["Al", 0.3424, 0.678, 0.8958], ["O", 0.6757, 0.3402, 0.6187], ["Al", 0.5998, 0.3013, 0.7725], ["Al", 0.0061, 0.8211, 0.6363], ["N", 0.6614, 0.6145, 0.6719], ["N", 0.4473, 0.5775, 0.8043]]}, "definitions": "The barrier for holes is the channel's valence edge less the insulator's, and that for electrons is the insulator's conduction edge less the channel's. By our own rule, the glass's valence edge passes over one filled level for every 20 anions, which in oxides usually puts it 0.2 to 0.7 eV under the highest, and with nitrogen can put it further. Its conduction edge passes over up to as many empty levels that are spread over fewer than ten atoms.", "run_times": ["r²SCAN and HSE06 on the channel's crystal (4 atoms): 11 s on 16 vCPUs (Intel Xeon).", "melt, quench and vibrations of the glass with PET-MAD, 6 runs (131 atoms): 1,209 to 3,843 s each on 4 vCPUs (AMD EPYC, Intel Xeon).", "r²SCAN relaxation of the glass in the DFT code, 6 runs (131 atoms): 107 to 351 s each on 16 vCPUs (AMD EPYC, Intel Xeon).", "levels of the glass in the DFT code, once with HSE06 and twice with dielectric-dependent PBE0, 6 runs (131 atoms): 126 to 212 s each on 16 vCPUs (AMD EPYC, Intel Xeon).", "melt and quench of the insulator on the channel with PET-MAD, 10 runs (325 atoms): 1,555 to 1,961 s each on 16 vCPUs (AMD EPYC).", "r²SCAN relaxation of the stack in the DFT code, 10 runs (415 atoms): 449 to 1,311 s each on 16 vCPUs (Intel Xeon)."]}